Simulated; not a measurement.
{"formula": "Ag3Hg2In3Te8", "space_group": "P-4", "property": "surface energy and band edges", "of": {"face": "(1 0 1)", "terminations": ["half a plane of Ag, with 2 Te at 0.74 Å beneath it as cut", "half a plane of Ag, with 2 Te at 0.75 Å beneath it as cut"]}, "method": {"name": "r²SCAN+rVV10 on a slab", "program": "dft"}, "notes": ["Those differ slightly, which adds to the error of any difference between the runs, and can by itself fail a check.", "The cut leaves half of one plane on each side, and a face that ends in a whole plane can have very different values.", "The slab's two sides differ, so its energy and stress are their means, and any pair of numbers is in the order of the terminations.", "The slab is bare and stoichiometric. A learned potential (PET-OMat) chose its cut.", "The values leave out spin–orbit coupling.", "The remaining notes are on the crystal's structure and ground state.", "The ground state's band edges weren't searched for again with spin–orbit coupling, so its gap with that may be too wide. The ground state's two gaps alone don't show whether spin–orbit coupling has inverted the bands.", "r²SCAN+rVV10 puts Cu's and Ag's filled d levels too high, so such a compound's gap is typically 0.6 to 1.1 eV too narrow, and can close.", "With spin–orbit coupling a gap in r²SCAN+rVV10 is usually too narrow, unless the bands are inverted, so it needn't be nearer the real one than the gap without."], "caution": "Some of these results are doubtful; see the notes after them.", "structure": {"cell": {"a": 6.488, "c": 12.83}, "sites": [["Ag", "1a", 0, 0, 0], ["Ag", "2g", 0, 0.5, 0.2454], ["Hg", "1b", 0, 0, 0.5], ["Hg", "1d", 0.5, 0.5, 0.5], ["In", "1c", 0.5, 0.5, 0], ["In", "2g", 0, 0.5, 0.7504], ["Te", "4h", 0.2463, 0.2478, 0.1237], ["Te", "4h", 0.2452, 0.747, 0.3711]], "relaxed_in": "r²SCAN+rVV10", "starting_structure": "a calculated one from the Materials Project", "slab": {"atoms": 96, "thickness_A": 17.4, "surface_cell": {"a": 12.98, "b": 14.38, "gamma": 90.0}}}, "values": {"mean_surface_energy_J_per_m2": null, "ionisation_energy_eV": null, "electron_affinity_eV": null}, "ground_state": {"method": "r²SCAN+rVV10", "program": "dft", "energy_above_hull_meV_per_atom": 3, "magnetic_order": "none"}, "notes_on_the_results": {"notes": ["As cut, the slab seems to have an electric field inside, from a polar cut or from charge that passes between its sides, and it wasn't relaxed. Another termination of this face needn't have one. Such a field tilts a slab's levels, and makes its energy depend on its thickness. So its figures are unreliable, and none is given as a value.", "The cut breaks 5.4 Ag–Te (2.77 Å), 2.1 Hg–Te (2.82 to 2.83 Å) and 1.1 In–Te (2.81 Å) bonds per nm², for the two new faces together."], "on_the_method": {"known_error": "None applies, since it gives no value."}}, "run_times": {"this_property": ["The learned potential PET-OMat, first guess at the structure, which DFT may not use (16 atoms): 8 s on 4 vCPUs (Intel Xeon).", "The learned potential PET-OMat, screening and relaxations of candidate slabs, 4 runs (at most 128 atoms): from 52 s (1 face) to 6.6 min (13 faces) on 16 vCPUs (AMD EPYC), summing to 10 min.", "r²SCAN+rVV10 single point, 19 runs: from 34 s (16 atoms, 486 k-points) to 11 min (80 atoms, 27 k-points, cell with vacuum) on 16 vCPUs, summing to 75 min.", "r²SCAN+rVV10 single point (16 atoms, 9 k-points, cell with vacuum): 22 s on 4 vCPUs (AMD EPYC).", "r²SCAN+rVV10 single point, 4 runs (16 atoms): from 33 s (75 k-points) to 96 s (60 k-points) on 4 vCPUs, summing to 4.0 min.", "r²SCAN+rVV10 single point (16 atoms, 25 k-points, cell with vacuum): 4 s on one H100 GPU.", "r²SCAN+rVV10 single point, 2 runs (48 atoms, cell with vacuum): 64 s (12 k-points) and 6.3 min (10 k-points) on 16 vCPUs.", "r²SCAN+rVV10 relaxation in a fixed cell (16 atoms, 16 k-points, cell with vacuum, 4 steps): 3.2 min on 4 vCPUs (AMD EPYC 7R13).", "r²SCAN+rVV10 relaxation in a fixed cell, 2 runs (48 atoms, cell with vacuum): 2.4 min (8 k-points, 6 steps) and 4.6 min (6 k-points, 7 steps) on 16 vCPUs (AMD EPYC).", "r²SCAN+rVV10 relaxation in a fixed cell, 4 runs (cell with vacuum): from 72 s (32 atoms, 16 k-points, 6 steps) to 6.9 min (80 atoms, 8 k-points, 6 steps) on 16 vCPUs (Intel Xeon), summing to 20 min.", "r²SCAN+rVV10 single point with band energies, 4 runs: from 9 s (16 atoms, 75 k-points, bands at 1 k-point) to 12 min (80 atoms, 27 k-points, bands at 11 k-points, cell with vacuum) on 16 vCPUs (Intel Xeon), summing to 24 min.", "r²SCAN+rVV10 single point with band energies (16 atoms, 54 k-points, bands at 1 k-point): 43 s on 4 vCPUs (Intel Xeon).", "HSE06 single point (16 atoms, 54 k-points): 58 s on 32 vCPUs (AMD EPYC).", "HSE06 single point (16 atoms, 54 k-points): 2.8 min on 32 vCPUs (Intel Xeon).", "HSE06 single point with band energies (16 atoms, 54 k-points, bands at 5 k-points): 68 s on 32 vCPUs (AMD EPYC).", "HSE06 single point, 3 runs (cell with vacuum): from 44 s (16 atoms, 9 k-points) to 54 min (48 atoms, 8 k-points) on 16 vCPUs (Intel Xeon), summing to 60 min.", "Together these used 57 vCPU-hours and 4 s of an H100.", "These runs were for 6 cuts of its faces together."]}}